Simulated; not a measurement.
{"fragment": "N2H4", "formula": "H4N2", "covered_by": "tmm*, 2 in the cell, or 2.0 a nm²", "abbreviations": {"tmm": "trimethylenemethane, C4H6"}, "face": "Ru(0001)", "about": "Part of a network of reactions for the thermal atomic layer deposition of Ru on itself. The slab was cut from the crystal at rev-vdW-DF2's lattice (a = 2.711, c = 4.276 Å), and is 6.4 Å thick, with its lowest 50% of atoms held. In rev-vdW-DF2's tests of this slab with Cl, CO and an adatom, a finer k-mesh than the energies' moved an energy of adsorption by up to 0.01 eV (0.5%), a wider cell (where the site was the same) by 0.01 eV (0.6%), and more held layers by 0.07 eV (3.3%), where the percentages are of those energies' mean size.", "method": "Plane-wave PAW DFT in our DFT code. rev-vdW-DF2 made the structures and vibrations, from starts that learned potentials proposed, and r²SCAN+rVV10, optB88-vdW and RPBE are single points on those structures. optB88-vdW is close kin to rev-vdW-DF2, so their agreement shows little. RPBE has no dispersion, so it binds large fragments too weakly, to the slab and to each other. A star marks what is adsorbed. Energies are electronic, with no zero-point energy unless they say so. PET-MAD ran with D3 dispersion. The slab is Ru64, with its lowest 32 atoms held, in a cell of 1.02 nm² by 22.5 Å, with a dipole correction. Its k-mesh is 2×2 shifted for structures and 3×3 shifted for energies, which are extrapolated from a Gaussian smearing of 0.2 eV. Each energy had a search for lower electronic states. rev-vdW-DF2's also tested for a magnet, and the other methods have spin only where it found one. In a bond or a structure the slab's atoms are marked (s) and the layer's (l), and z is from the slab's highest atom under the layer alone. Atoms count as bonded within 1.22 times the sum of their covalent radii plus 0.1 Å, and hollows of different stacking aren't told apart. Wavenumbers are with the slab held still, so by the reduced mass the stretch of a bond to one of its atoms is too low, by up to about half where that atom is much the lighter. The layer is held still too, so the stretch of a heavy atom's bond to one of its light atoms can be several times too low. The layer's copies are spectators, and whatever the equation names is added to them. Every structure has that same count, which stay whole on the slab but are arranged anew, and its energy is taken against the layer alone, as its own search arranged it, which needn't be the lowest way. What is added can squeeze the spectators into the rest of a small cell, which can cost more than on a wide face at this coverage. Only a metal atom that is added, bare or in a complex, may bond to spectators, and not if one of its ligands is their like. Any other bond to one counts as another species, and so as another step. Whether such a layer would form, or last at a process's temperature, isn't tested here.", "the_layer_alone_in_rev-vdW-DF2": {"copies_by_their_bonds": {"C to 1 Ru (×3)": 2}}, "known_errors": ["Against 9 binding energies of H, O and small molecules on Ru, Rh and Ir, derived from measurements, the mean absolute error was 0.33 eV (29% of the mean size) in rev-vdW-DF2, 0.49 (43%) in r²SCAN+rVV10, 0.33 (29%) in optB88-vdW and 0.29 (25%) in RPBE. In rev-vdW-DF2, all of them were too strong. RPBE's error is mostly that of NH₃ and two alkanes, which it binds too weakly or not at all. In rev-vdW-DF2, 7 differences between them of over 0.2 eV (0.61 on average) were 25% off, and 100% had the right sign. So rev-vdW-DF2 missed our pass mark (0.2 eV and 25%, with differences under 50% off and 85% right in sign). Trends between faces are barely tested. No measured case had a halogen, a precursor or a large ligand, or was on Mo or a compound.", "That check is of clean faces. Among spectators only two values were checked, water's binding among O on Ru and CO's barrier to burning among O on Rh (with 0.44 of a layer, against the measured 0.5), and the mean absolute error was 0.18 eV (20% of the mean size) in rev-vdW-DF2, 0.33 (37%) in r²SCAN+rVV10, 0.18 (21%) in optB88-vdW and 0.27 (30%) in RPBE. These are too few for a pass.", "A lower arrangement may exist. A fragment that is no step's reactant has seldom had such a start.", "Of 161 random states and tops on covered faces, a search twice as long from another seed found one lower by over 0.1 eV for 29 (18%), by 1.12 eV at most, and only a higher one for 25. It found one for 1 of the 2 that had none.", "In 14 random cases with no spin in the narrower cells, VASP's r²SCAN+rVV10 gave the saddles' heights over their two ends within 0.008 eV of this program's on average (1.0% of their mean size), and 0.04 eV at worst."], "search": "The learned potential PET-MAD relaxed 72 starts, and then 32 changes to the lowest. Another learned potential relaxed the lowest again. DFT relaxed 5 of the proposed structures.", "reaction": "N2H4(g) → N2H4*", "its_energy_eV": {"covered": {"rev-vdW-DF2": -1.33, "r²SCAN+rVV10": -1.48, "optB88-vdW": -1.3, "RPBE": -0.27, "range": "1.21 eV, 111% of their mean size (0.18 eV without RPBE)", "signs": "agree"}, "clean": {"rev-vdW-DF2": -1.74, "r²SCAN+rVV10": -1.91, "optB88-vdW": -1.68, "RPBE": -0.78}}, "rise_from_the_clean_face_eV": {"rev-vdW-DF2": 0.41, "r²SCAN+rVV10": 0.44, "optB88-vdW": 0.38, "RPBE": 0.52, "range": "0.14 eV, 32% of their mean size (0.06 eV without RPBE)", "signs": "agree"}, "in_rev-vdW-DF2": {"bonded": "N to 1 Ru (×2)", "bonded_on_the_clean_face": "N to 1 Ru (×2)", "bonds_to_the_slab_Å": {"N1–Ru(s)": [2.21], "N4–Ru(s)": [2.19]}, "own_bonds_Å": {"N1–H2": 1.03, "N1–H3": 1.03, "N1–N4": 1.47, "N4–H5": 1.03, "N4–H6": 1.03}, "bader_charge_e": 0.15, "bader_charges_e": {"N1": -0.68, "H2": 0.38, "H3": 0.4, "N4": -0.69, "H5": 0.37, "H6": 0.38}, "work_function_eV": {"the_layer_alone": 4.29, "with_it": 3.44}, "wavenumbers_cm-1": "130 140 186 307 400 476 491 861 1018 1050 1126 1325 1524 1530 3238 3260 3340 3354", "to_the_nearest_spectators_Å": ["H2–H(l) 2.08", "H3–C(l) 2.44"], "structure_Å": "N1 0.00 0.00 2.10; H2 0.75 -0.10 2.80; H3 -0.78 -0.62 2.34; N4 -0.52 1.37 2.10; H5 -1.29 1.48 2.76; H6 0.25 2.01 2.35; Ru(s) 0.42 -0.49 -0.02; Ru(s) -0.92 1.82 -0.01; H(l) 2.41 -1.33 2.51; C(l) -0.85 -3.06 2.18"}, "run_times": ["a search for a fragment's layers with the learned potential PET-MAD (124 atoms): 1,843 s on 16 vCPUs (AMD EPYC).", "anneals by molecular dynamics, and relaxations with a learned potential, and not DFT (84 atoms): 95 s on one shared H100.", "relaxations with a learned potential, and not DFT, 2 runs (84 to 90 atoms): 1 to 2 s each on one shared H100.", "rev-vdW-DF2 relaxation of a slab in our DFT code, 9 runs (84 to 90 atoms): 69 to 371 s each on 16 vCPUs (AMD EPYC, Intel Xeon).", "rev-vdW-DF2 single point on a slab in our DFT code, with a search for lower electronic states, 4 runs (84 to 90 atoms): 44 to 549 s each on 16 vCPUs (AMD EPYC, Intel Xeon).", "a search for a fragment's poses with the learned potential PET-MAD (70 atoms): 143 s on 16 vCPUs (AMD EPYC).", "a search for a fragment's poses among spectators with the learned potential PET-MAD (90 atoms): 489 s on 16 vCPUs (Intel Xeon).", "r²SCAN+rVV10 single point on a slab in our DFT code, with a search for lower electronic states, 2 runs (84 to 90 atoms): 140 to 141 s each on 16 vCPUs (AMD EPYC).", "optB88-vdW single point on a slab in our DFT code, with a search for lower electronic states, 2 runs (84 to 90 atoms): 50 to 124 s each on 16 vCPUs (AMD EPYC, Intel Xeon).", "RPBE single point on a slab in our DFT code, with a search for lower electronic states, 2 runs (84 to 90 atoms): 44 to 59 s each on 16 vCPUs (AMD EPYC, Intel Xeon).", "rev-vdW-DF2 force constants of an adsorbate by finite differences in our DFT code (90 atoms): 654 s on 16 vCPUs (AMD EPYC)."]}